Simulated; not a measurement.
{"formula": "Li3NbO4", "space_group": "P2/c", "property": "surface energy and band edges", "of": {"face": "(0 1 0)", "termination": "Li, with LiO2 at 0.27 Å beneath it as cut"}, "method": {"name": "r²SCAN on a slab, with HSE06 for the band edges that are marked so", "program": "dft", "known_error": "In our tests on ten faces, ionisation energies were on average 0.4 eV off in HSE06 and 0.8 in r²SCAN, and up to 1.1 and 1.7 too low (MgO), and seven faces' affinities 0.3 and 0.4 eV off on average, and up to 0.9 and 1.2; the surface energy is untested."}, "notes": ["The band edges are the crystal's own, and leave out the face's states in the gap.", "The cut breaks 32.4 Li–O (2.06 to 2.13 Å) bonds per nm², for the two new faces together.", "The slab is bare and stoichiometric. A learned potential (PET-OMat) chose its cut and starting positions, from which r²SCAN relaxed it, with its middle held. A reconstruction may have been missed.", "The remaining notes are on the crystal's structure and ground state.", "In a wide-gap oxide of Ti, V, Nb, Ta, Mo or W, the gap in r²SCAN is typically 0 to 15% below the measured edge of absorption, by our tests."], "values": {"surface_energy_J_per_m2": 0.81, "ionisation_energy_eV": 6.61, "electron_affinity_eV": 2.21, "ionisation_energy_hse06_eV": 7.4, "electron_affinity_hse06_eV": 1.91, "gap_at_face_eV": 4.29, "filled_surface_states_above_valence_top_eV": 0.11, "tensile_surface_stress_averaged_over_directions_N_per_m": -0.6, "outer_atoms_move_out_from_slab_middle_A": {"Li": -0.49}}, "structure": {"cell": {"a": 5.11, "b": 6.009, "c": 5.109, "beta": 108.78}, "sites": [["Li", "2e", 0, 0.0884, 0.25], ["Li", "2e", 0, 0.6283, 0.25], ["Li", "2f", 0.5, 0.8713, 0.25], ["Nb", "2f", 0.5, 0.3416, 0.25], ["O", "4g", 0.257, 0.136, 0.0172], ["O", "4g", 0.2749, 0.3901, 0.4976]], "relaxed_in": "r²SCAN", "starting_structure": "a calculated one from the Open Quantum Materials Database", "slab": {"atoms": 48, "thickness_A": 18.0, "surface_cell": {"a": 5.11, "b": 5.11, "gamma": 71.2}}}, "ground_state": {"method": "r²SCAN", "program": "dft", "energy_above_hull_meV_per_atom": 6, "magnetic_order": "none"}, "notes_on_the_results": {"notes": ["The remaining notes are on the crystal's structure and ground state.", "The crystal lies 6 meV per atom above another structure of this formula, a measured one (COD 2009724) in space group I-43m."]}, "run_times": {"this_property": ["The learned potential PET-OMat, first guess at the structure, which DFT may not use (16 atoms): 8 s on 4 vCPUs (Intel Xeon).", "The learned potential PET-OMat, screening and relaxations of candidate slabs, 3 runs (at most 128 atoms): from 60 s (1 face) to 7.7 min (15 faces) on 16 vCPUs, summing to 10 min.", "r²SCAN relaxation in a fixed cell, 6 runs (cell with vacuum): from 8 s (32 atoms, 16 k-points, 6 steps) to 24 s (80 atoms, 12 k-points, 6 steps) on 16 vCPUs (AMD EPYC), summing to 99 s.", "r²SCAN single point, 6 runs: from 12 s (32 atoms, 16 k-points, cell with vacuum) to 56 s (48 atoms, 6 k-points, cell with vacuum) on 4 vCPUs, summing to 2.6 min.", "r²SCAN single point, 6 runs (cell with vacuum): from 8 s (48 atoms, 16 k-points) to 18 s (80 atoms, 16 k-points) on 16 vCPUs (AMD EPYC), summing to 83 s.", "r²SCAN single point with band energies, 3 runs (cell with vacuum): from 19 s (48 atoms, 16 k-points, bands at 38 k-points) to 63 s (80 atoms, 12 k-points, bands at 29 k-points) on 16 vCPUs, summing to 1.9 min.", "r²SCAN single point with band energies, 2 runs (16 atoms, bands at 1 k-point): 10 s (45 k-points) and 12 s (48 k-points) on 4 vCPUs (Intel Xeon).", "HSE06 single point with band energies (16 atoms, 45 k-points, bands at 6 k-points): 17 s on 16 vCPUs (Intel Xeon).", "HSE06 single point, 3 runs (cell with vacuum): from 26 s (32 atoms, 9 k-points) to 30 s (48 atoms, 6 k-points) on 16 vCPUs, summing to 83 s.", "Together these used 4.7 vCPU-hours.", "These runs were for 3 cuts of its faces together."]}}